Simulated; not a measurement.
{"defect": "a vacancy of O", "passivant": "H", "place": "1.8 Å into the amorphous SiO₂ from interface 1, strained Si₀.₇₅Ge₀.₂₅(001) under SiO₂", "stack": "SiO₂ on strained Si₀.₇₅Ge₀.₂₅(001)", "series": ["the passivants of one O vacancy (at O200, a vacancy of O) in a stack of SiO₂ on strained Si₀.₇₅Ge₀.₂₅(001), by the passivant", "H at the O vacancy of amorphous SiO₂ in a stack of SiO₂ on strained Si₀.₇₅Ge₀.₂₅(001), by its depth at interface 1, strained Si₀.₇₅Ge₀.₂₅(001) under SiO₂", "H, at the vacancy that O200 leaves in a stack of SiO₂ on Si(001) (model 3), and in stacks of the same bonding, by the channel's share of Ge"], "model": "The clean cell has 208 atoms and is 10.9 × 10.9 Å in the plane. It repeats 18 Å of Si₀.₇₅Ge₀.₂₅ and 12 Å of amorphous SiO₂, with no vacuum. In the plane the Si₀.₇₅Ge₀.₂₅ has r²SCAN's lattice constant of Si (a = 5.444 Å). The alloy is ordered, but its atoms that bond to the film's anions are all Si, and so are those that bear H. Its band edges are those of a 16-atom cell of another order, which in r²SCAN lay within 0.06 eV (about 10% of the gap) of the mean of six random 64-atom ones. The film is one small, fully bonded network of about 2.2 g/cm³, which stands in for the glass. The channel's atoms with one, two and three bonds to O number 2, 5 and 2 at interface 1, and 2, 5 and 0 at interface 2. The cell has the bonds of a model of SiO₂ on Si(001). That is one of 48 networks that were annealed by switching bonds under a model of springs, with six H atoms on chosen sorts of site. The learned potential PET-MAD relaxed the lowest, and r²SCAN chose among eight for a low energy, a clean gap, a small field in the channel and a usual density. The cell was aged until 47 anneals and pushes with PET-MAD proposed nothing that r²SCAN put 0.01 eV lower. r²SCAN then relaxed its atoms and its period. A real interface has many local structures, and this is only one. The disorder of so small a cell leaves a built-in field of about 0.5 V/nm in the film, in HSE06, which shifts its levels with depth. The alloy's order has two planes of pure Si and two of half Ge in turn, which a trend with depth will follow. The three planes beside interface 2 have no Ge.", "method": "Plane-wave PAW DFT in our DFT code, with waves that fade out about a cutoff of 510 eV and end at 561, the one k-point (¼, ¼, ¼) and 0.01 eV of Gaussian smearing. The meta-GGA r²SCAN and the screened hybrid HSE06 each relaxed all the atoms, at a fixed lattice. The learned potential PET-MAD, which knows no charge, relaxed 48 starts of the bare defect and 50 with the passivant, and proposed their forms. Rough neutral single points, and then the relaxed states' orbitals, suggested which charges could be stable with the Fermi level between about -1.6 and 2.5 eV on HSE06's scale below. No charge past ±4 was tried, nor past ±2 in a cell that differs from the clean one only by an O atom or an added H. r²SCAN relaxed the likeliest forms, and any that were built by rule, with the charge +2 or 0 when bare and +1, 0 or −1 with the passivant. In each charge that the bare defect or the passivated one held, it also relaxed any new form among the lowest two that another learned potential found from those forms and 32 or more distortions. For the bare and the passivated defect that search had two rounds, whose starts and forms are counted together, repeats included. The second had more and other distortions, and handed up to twice as many forms to r²SCAN. In the end each charge's Gaussian was moved across the layers from the defect's centre, by its fitted dipole over that charge and by 4 Å at most. The dipole was fitted again there, and that correction is the one used unless it gave a lower energy. The forms were then ranked again. HSE06 relaxed the lowest of them, and further starts. Each charge's lowest state was then solved again with a free spin and a search for lower electronic states. A charge counts only if it stays at the defect, and its periodic images are removed by this study's own solution of Komsa and Pasquarello's model for layered dielectrics. The single points are only of the charges that HSE06 holds. So small a cell can't show a shallow level. A layer's band edges are calculated apart, in the same functional on a k-mesh, and lined up by the potential at its inner atoms. They are the bulk material's, and lack a thin layer's confinement, though a monolayer's are those of the lone sheet. A crystal's have r²SCAN's shift from spin–orbit coupling, which nothing else has, and a glass's lie in the tails of its bands. No energy has vibrations or temperature.", "known_errors": "Against 10 measured activation energies of H₂'s reaction with dangling bonds and of the H's loss, with zero-point terms, HSE06 was 0.35 eV off on average (16% of their size). That missed our marks, but beat predicting no change between like cases. The others' mean misses were: HISS 0.36 eV (17%), r²SCAN 0.39 eV (18%). At the Si and Ge of a channel, its barriers counted from H₂ in the gas were on average 0.33 eV too low (21%), and its energies to free an H atom 0.48 eV too high (18%). Some of the measured barriers count from H₂ dissolved in the oxide, which could move that first error by 0.1 eV (6%) either way. Those are all in Si, SiGe, SiC or SiO₂, and no other material's, passivant's or step's energy was checked. r²SCAN's anharmonic X–H stretches were on average 2.6% from 12 measured ones, some of them on free surfaces. That failed our check, as it did no better between like cases than predicting no change. Against 10 measured levels of dangling bonds at Si and SiC under SiO₂, HSE06 was 0.58 eV off on average (28% of the gap). That failed our check, as it did no better between like cases than predicting no change. On Si its +1/0 levels were on average 0.31 eV too low (28%), and its 0/−1 levels 0.13 eV too high (12%). On SiC those of a C adatom over a second-layer C, which may not be the measured centre, were 2.01 eV too high (62%). Against 46 measured levels of main-group defects in bulk crystals, placed in the middle of such stacks' channels, HSE06 gave a value for 43, and was 0.13 eV off on average (7% of the gap). That missed our marks, but beat predicting no change between like cases. Against 24 measured levels of transition metals placed likewise, HSE06 was 0.18 eV off on average (13% of the gap). That passed our check. Against 9 measured levels in insulators, which are less surely assigned, HSE06 gave a value for 7, and was 0.54 eV off on average (8% of the insulator's calculated gap), mostly too low. That missed our marks, but beat predicting no change between like cases. Against 36 measured valence offsets at insulators, HSE06 was 0.73 eV off on average (36% of their size), mostly too low. That missed our marks, but beat predicting no change between like cases. HSE06's isotropic hyperfine couplings were a median of 22% from 9 measured ones. That missed our marks, but beat predicting no change between like cases. A 4×4 k-mesh moved r²SCAN's formation energies of seven defects by up to 0.03 eV (about 1%) in a stack on Si that is 12 Å wide, and a Si vacancy's by 0.18 eV (about 5%) in one of 11 Å. The search for forms had one round unless the method says two, and it can miss a lower one, above all in a glass. After one round, a harder search put some charge over 0.1 eV lower in r²SCAN in 18 of 70 random defects, by 0.55 eV on average (19% of those formation energies) and up to 1.3. After two, a third round did so in 8 of 50 others, by 0.47 eV on average (23% of those formation energies) and up to 1.0. A state with fewer than two unpaired electrons had our DFT code's light search for lower electronic states, and its standard one lowered none of 180 such states. In 139 defects, VASP's r²SCAN levels on the same structures differed by 0.02 eV on average (0.8% of the first layer's HSE06 gap). In 73 cases drawn at random, a wider search from another seed found a passivated form over 0.1 eV lower in r²SCAN for 21, by up to 3.44 eV (74% of its binding energy). In 69 cases, VASP's r²SCAN binding energy on the same structures differed by 0.03 eV on average (0.5%).", "notes": ["The lone interstitial: In HSE06's charge +1 it brings the new bond O182–H209. In HSE06's charge −1 it brings the new bond Si116–H209.", "Bare: Other charges were tried only in r²SCAN, which gave none that HSE06 took up. This cell can't show a shallow level.", "Bare: The defect may have further levels in its own layer's wider gap, since a charge whose orbital lies in the bands of Si₀.₇₅Ge₀.₂₅ can't be kept on it here.", "With the passivant: The defect may have further levels in its own layer's wider gap, since a charge whose orbital lies in the bands of Si₀.₇₅Ge₀.₂₅ can't be kept on it here.", "With the passivant: In charge 0 it lies 3.8 Å into the amorphous SiO₂ from interface 1, strained Si₀.₇₅Ge₀.₂₅(001) under SiO₂.", "With the passivant: In charge −1 it lies 3.8 Å into the amorphous SiO₂ from interface 1, strained Si₀.₇₅Ge₀.₂₅(001) under SiO₂."], "conventions": "Edges, levels and orbitals count from each functional's own valence edge of Si₀.₇₅Ge₀.₂₅, where that layer comes nearest to the bare defect, though a lone interstitial inside that layer counts from the edge at its own place. A built-in field makes that edge vary with depth, which moves any energy that changes the charge. A binding energy is what it takes to remove the passivant, and a reaction energy is negative where passivation gives energy off. An energy at an edge or at mid-gap has the Fermi level there in Si₀.₇₅Ge₀.₂₅, and each defect in its lowest held charge. Atoms keep their numbers in the clean stack, added ones follow those, and z runs across the layers. Each near atom is at its periodic image nearest the defect, so a bond may cross the cell's edge. An IAO charge is an atom's charge in our DFT code's intrinsic atomic orbitals.", "band_edges_eV": {"HSE06": {"Si₀.₇₅Ge₀.₂₅": {"valence": 0.0, "conduction": 0.91}, "amorphous SiO₂": {"valence": -3.85, "conduction": 3.62}}, "HISS": {"Si₀.₇₅Ge₀.₂₅": {"valence": 0.0, "conduction": 1.17}, "amorphous SiO₂": {"valence": -4.37, "conduction": 4.17}}, "TASK": {"Si₀.₇₅Ge₀.₂₅": {"valence": 0.0, "conduction": 0.84}, "amorphous SiO₂": {"valence": -3.67, "conduction": 4.83}}, "r²SCAN": {"Si₀.₇₅Ge₀.₂₅": {"valence": 0.0, "conduction": 0.57}, "amorphous SiO₂": {"valence": -3.25, "conduction": 3.11}}, "G₀W₀ from HSE06, in the bulk crystal, on HSE06's scale, with no like correction to the defect's levels": {"known_error": "G₀W₀'s edges aren't shown to be better than the hybrids'. It has no vertex terms or vibrations, its gap of Si is 1.41 eV, or 26% over the 1.12 measured at room temperature, and a start from r²SCAN made seven crystals' gaps 6 to 15% narrower.", "Si₀.₇₅Ge₀.₂₅": {"valence": -0.55, "conduction": 0.63}}}, "binding_energy_eV": {"against a free H atom": {"with both in charge 0": {"HSE06": 1.59, "HISS": 1.81, "r²SCAN": 1.75}, "at the valence edge": {"HSE06": 2.04, "HISS": 2.3, "r²SCAN": 1.92}, "at mid-gap": {"HSE06": 1.59, "HISS": 1.81, "r²SCAN": 1.75}, "at the conduction edge": {"HSE06": 1.63, "HISS": 1.81, "r²SCAN": 1.75}}, "against interstitial H, as found at one place 5.4 Å into the amorphous SiO₂": {"at the valence edge, where HSE06 gives that the charge +1": {"HSE06": 1.23, "r²SCAN": 1.35}, "at mid-gap, where HSE06 gives that the charge +1": {"HSE06": 1.24, "r²SCAN": 1.28}, "at the conduction edge, where HSE06 gives that the charge −1": {"HSE06": 0.96, "r²SCAN": 1.0}}}, "reaction_energy_at_mid-gap_eV": {"exchanging atoms with H₂ molecules": {"HSE06": 0.67, "HISS": 0.46, "r²SCAN": 0.59}}, "effect on the gap of Si₀.₇₅Ge₀.₂₅": {"bare, it is neutral across the gap; with the passivant, it has a deep level in the gap": ["HSE06", "HISS", "TASK", "r²SCAN"]}, "lowest_held_charges_as_the_Fermi_level_rises_through_that_gap": {"bare": {"HSE06": ["0"], "HISS": ["0"], "TASK": ["0"], "r²SCAN": ["0"]}, "passivated": {"HSE06": ["+1", "0", "−1"], "HISS": ["+1", "0"], "TASK": ["+1", "0", "−1"], "r²SCAN": ["+1", "0"]}}, "charge_transition_levels_eV": {"bare": "No deep level was found.", "passivated": {"+1/0": {"HSE06": 0.44, "HISS": 0.5, "TASK": 0.2, "r²SCAN": 0.17}, "0/−1": {"r²SCAN": 0.64}}}, "agreement_of_the_functionals": {"spread_of_the_binding_energy_at_mid-gap": "0.22 eV, or 14% of HSE06's binding energy", "all_give_the_reaction_with_the_elements_one_sign": true}, "bare_at_mid-gap_in_HSE06": [{"charge": "0", "net_spin_moment_mu_B": 0, "atoms": [{"atom": "Si117", "bonds_angstrom": {"O198": 1.622, "O183": 1.628, "O206": 1.641, "Si105": 2.462}, "bond_angles_degrees": [92.7, 104.5, 106.3, 111.8, 119.8, 120.4], "iao_charge": 1.45, "iao_charge_in_the_clean_stack": 1.83}, {"atom": "Si105", "bonds_angstrom": {"O174": 1.68, "Si100": 2.338, "Ge103": 2.436, "Si117": 2.462}, "bond_angles_degrees": [90.4, 97.1, 104.8, 111.8, 117.5, 130.4], "iao_charge": 0.46, "iao_charge_in_the_clean_stack": 1.06}], "distances_across_the_defect_angstrom": {"Si117–Si105": 2.46}, "new_bonds_angstrom": {"Si105–Si117": 2.46}, "largest_move_of_a_host_atom_angstrom": {"within 5 Å": 0.31, "beyond": 0.23}, "included_correction_for_periodic_images_eV": 0.0}], "passivated_in_HSE06": [{"charge": "+1", "net_spin_moment_mu_B": 0, "atoms": [{"atom": "H209", "bonds_angstrom": {"Si117": 1.559}, "iao_charge": -0.22}, {"atom": "Si117", "bonds_angstrom": {"H209": 1.559, "O198": 1.59, "O183": 1.601, "O206": 1.608}, "bond_angles_degrees": [104.0, 105.1, 110.2, 110.4, 111.3, 115.3], "iao_charge": 1.69, "iao_charge_in_the_clean_stack": 1.83}, {"atom": "Si105", "bonds_angstrom": {"O174": 1.618, "Si100": 2.276, "Ge103": 2.379}, "bond_angles_degrees": [109.2, 119.3, 120.9], "iao_charge": 0.8, "iao_charge_in_the_clean_stack": 1.06}], "distances_across_the_defect_angstrom": {"Si117–Si105": 3.29}, "new_bonds_angstrom": {"Si117–H209": 1.56}, "largest_move_of_a_host_atom_angstrom": {"within 5 Å": 0.29, "beyond": 0.05}, "localised_orbitals": [{"eV": 0.82, "spin": "both", "filling": 0.0, "share_on_the_near_atoms": 0.66, "largest_shares": {"Si105": 0.28, "H209": 0.13, "Si100": 0.05, "Si117": 0.05}}], "included_correction_for_periodic_images_eV": 0.09}, {"charge": "0", "net_spin_moment_mu_B": 1, "atoms": [{"atom": "H209", "bonds_angstrom": {"Si117": 1.46}, "iao_charge": -0.19}, {"atom": "Si117", "bonds_angstrom": {"H209": 1.46, "O206": 1.598, "O198": 1.611, "O183": 1.64}, "bond_angles_degrees": [107.5, 108.0, 108.1, 110.2, 110.5, 112.6], "iao_charge": 1.58, "iao_charge_in_the_clean_stack": 1.83}, {"atom": "Si105", "bonds_angstrom": {"O174": 1.661, "Si100": 2.284, "Ge103": 2.387}, "bond_angles_degrees": [102.7, 112.5, 113.5], "iao_charge": 0.54, "iao_charge_in_the_clean_stack": 1.06}], "distances_across_the_defect_angstrom": {"Si117–Si105": 4.1}, "new_bonds_angstrom": {"Si117–H209": 1.46}, "largest_move_of_a_host_atom_angstrom": {"within 5 Å": 1.18, "beyond": 0.07}, "hirshfeld_spins": {"Si105": 0.56}, "hyperfine_couplings_MHz": [{"atom": "Si105", "isotope": "Si-29", "isotropic": -424.5, "principal_values": [-557.2, -360.1, -356.1]}, {"atom": "Si96", "isotope": "Si-29", "isotropic": -44.0, "principal_values": [-57.0, -37.9, -37.1]}, {"atom": "Si100", "isotope": "Si-29", "isotropic": -23.1, "principal_values": [-39.1, -16.1, -14.1]}, {"atom": "Ge103", "isotope": "Ge-73", "isotropic": -28.0, "principal_values": [-31.4, -27.3, -25.3]}], "localised_orbitals": [{"eV": 1.33, "spin": "down", "filling": 0.0, "share_on_the_near_atoms": 0.43, "largest_shares": {"Si105": 0.3, "Si96": 0.06, "Ge103": 0.06, "Si100": 0.05}}], "included_correction_for_periodic_images_eV": 0.0, "near_atoms_angstrom": {"Si117": [0.06, 0.01, 0.7], "O183": [-1.22, -0.7, -0.03], "O206": [0.58, 1.3, -0.09], "O198": [1.24, -1.08, 0.82], "H209": [-0.36, 0.45, 2.03], "Si126": [-2.04, -1.86, 0.75], "Si135": [1.25, 2.48, -0.94], "O168": [-0.93, -2.7, 1.6], "O174": [1.5, 1.89, -2.42], "Si105": [0.84, 0.63, -3.28], "O201": [3.16, -1.62, -0.83], "O147": [-3.05, -1.22, 1.83], "O164": [-0.34, -1.47, 3.87], "Si121": [-3.65, 0.16, 2.4], "O143": [1.06, 0.81, 4.21], "O195": [-2.81, 0.78, 3.61], "Si130": [0.16, -0.35, 4.92], "O208": [-1.39, -2.35, -4.17], "Ge103": [2.47, -0.79, -4.3], "Si100": [-0.47, 1.7, -4.81]}}, {"charge": "−1", "net_spin_moment_mu_B": 0, "atoms": [{"atom": "H209", "bonds_angstrom": {"Si117": 1.462}, "iao_charge": -0.2}, {"atom": "Si117", "bonds_angstrom": {"H209": 1.462, "O206": 1.597, "O198": 1.614, "O183": 1.642}, "bond_angles_degrees": [105.4, 106.0, 108.2, 109.3, 111.3, 116.3], "iao_charge": 1.58, "iao_charge_in_the_clean_stack": 1.83}, {"atom": "Si105", "bonds_angstrom": {"O174": 1.73, "Si100": 2.33, "Ge103": 2.448}, "bond_angles_degrees": [92.7, 97.8, 103.9], "iao_charge": 0.24, "iao_charge_in_the_clean_stack": 1.06}], "distances_across_the_defect_angstrom": {"Si117–Si105": 3.74}, "new_bonds_angstrom": {"Si117–H209": 1.46}, "largest_move_of_a_host_atom_angstrom": {"within 5 Å": 1.2, "beyond": 0.1}, "localised_orbitals": [{"eV": 0.52, "spin": "both", "filling": 1.0, "share_on_the_near_atoms": 0.61, "largest_shares": {"Si105": 0.43, "Si100": 0.09, "Ge103": 0.07}}], "included_correction_for_periodic_images_eV": 0.06}], "hydrogen's_vibrations_in_r²SCAN": {"charge": "0", "stretches_with_only_that_bond's_atoms_moving_per_cm": [{"bond": "Si117–H209", "length_angstrom": 1.46, "with_H": {"harmonic": 2356, "anharmonic_fundamental": 2296}, "with_D": {"harmonic": 1695, "anharmonic_fundamental": 1664}}], "harmonic_modes_of_its_H_with_all_other_atoms_held_per_cm": [855, 874, 2320], "their_zero_point_energy_eV": {"H": 0.251, "D": 0.178}}, "higher_forms_with_the_passivant": {"charge +1": {"r²SCAN": [{"eV_higher": 0.25, "net_spin_moment_mu_B": 0, "new_bonds_angstrom": {"Si117–H209": 1.46}}, {"eV_higher": 0.68, "net_spin_moment_mu_B": 0, "new_bonds_angstrom": {"Si105–Si117": 2.47, "O174–H209": 0.99}}, {"eV_higher": 0.9, "net_spin_moment_mu_B": 0, "new_bonds_angstrom": {"Si105–Si117": 2.47, "O198–H209": 1.04}}, {"eV_higher": 1.06, "net_spin_moment_mu_B": 0, "new_bonds_angstrom": {"Si105–Si117": 2.47, "O206–H209": 0.97}}]}, "charge 0": {"HSE06": [{"eV_higher": 0.04, "net_spin_moment_mu_B": 1, "new_bonds_angstrom": {"Si117–H209": 1.48}}], "r²SCAN": [{"eV_higher": 0.07, "net_spin_moment_mu_B": 1, "new_bonds_angstrom": {"Si117–H209": 1.48}}, {"eV_higher": 0.37, "net_spin_moment_mu_B": 1, "new_bonds_angstrom": {"Si117–H209": 1.47}}, {"eV_higher": 0.53, "net_spin_moment_mu_B": 1, "new_bonds_angstrom": {"Si105–H209": 1.49}}]}, "charge −1": {"r²SCAN": [{"eV_higher": 0.39, "net_spin_moment_mu_B": 0, "new_bonds_angstrom": {"Si117–H209": 1.46}}, {"eV_higher": 0.58, "net_spin_moment_mu_B": 0, "new_bonds_angstrom": {"Si101–Si105": 2.63, "Si117–H209": 1.47}}, {"eV_higher": 0.67, "net_spin_moment_mu_B": 0, "new_bonds_angstrom": {"Si117–H209": 1.45}}]}}, "run_times": ["r²SCAN relaxation in our DFT code, 30 runs (207 to 209 atoms): 37 to 636 s each on 16 vCPUs (AMD EPYC, Intel Xeon).", "search of the defect's forms with the learned potential PET-MAD, 6 runs (207 to 209 atoms): 198 to 643 s each on 16 vCPUs (AMD EPYC, Intel Xeon).", "r²SCAN single point with a search for lower states in our DFT code, 5 runs (207 to 209 atoms): 97 to 193 s each on 16 vCPUs (AMD EPYC, Intel Xeon).", "r²SCAN rough single points on the proposed forms in our DFT code, 11 runs (207 to 209 atoms): 48 to 132 s each on 16 vCPUs (AMD EPYC, AMD EPYC 9755, Intel Xeon).", "relaxations with a learned potential, and not DFT, 15 runs (207 to 209 atoms): 5 to 17 s each on one shared H100.", "HSE06 relaxation in our DFT code (208 atoms): 221 s on 16 vCPUs (AMD EPYC).", "HSE06 single point with a search for lower states in our DFT code, 4 runs (208 atoms): 32 to 39 s each on one H100.", "HSE06 relaxation in our DFT code, 5 runs (207 to 209 atoms): 12 to 27 s each on one H200.", "HSE06 single point with a search for lower states in our DFT code, 4 runs (207 to 209 atoms): 30 to 31 s each on one H200.", "r²SCAN relaxation in our DFT code, 22 runs (208 atoms): 12 to 29 s each on one H100.", "r²SCAN single point with a search for lower states in our DFT code, 3 runs (208 atoms): 12 to 16 s each on one H100.", "HSE06 relaxation in our DFT code, 4 runs (208 atoms): 17 to 26 s each on one H100.", "HISS single point with a search for lower states in our DFT code, 2 runs (207 to 208 atoms): 50 to 58 s each on one H200.", "TASK single point with a search for lower states in our DFT code, 2 runs (207 to 208 atoms): 91 to 141 s each on 16 vCPUs (AMD EPYC).", "HISS single point with a search for lower states in our DFT code, 3 runs (208 atoms): 45 to 65 s each on one H100.", "TASK single point with a search for lower states in our DFT code, 3 runs (208 atoms): 13 to 14 s each on one H100.", "r²SCAN displacements of hydrogen in our DFT code (208 atoms): 1,127 s on 16 vCPUs (Intel Xeon 6975P-C)."]}